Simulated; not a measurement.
{"formula": "BaZrO3", "space_group": "Pm-3m", "property": "the optical frequencies, with the atoms that move in each", "method": {"name": "lattice dynamics at Γ, starting from the crystal as relaxed in vdW-DF2", "program": "VASP 6.6.1", "run_in": "vdW-DF2", "as_run": ["VASP calculated the vibrations at Γ from displacements in vdW-DF2, for the relaxed crystal."], "in_general": "The harmonic frequencies at the zone centre of the primitive cell are calculated in the ground state's own method and magnetic order, for a metal or an insulator. They leave out the longitudinal shift, anharmonicity and the rest of the zone, so they can't show that a crystal is stable. Against 15 or more crystals' measurements, r²SCAN's and HSE06's highest frequency was typically 2 or 3% off, more if soft. Our DFT code gives the force constants, or VASP the forces on displaced atoms, from which our own scripts take them. The scripts impose the crystal's symmetry and the acoustic sum rule, and find the modes."}, "notes": ["VASP calculated the vibrations at Γ from displacements in vdW-DF2, for the relaxed crystal."], "structure": {"cell": {"a": 4.291}, "sites": [["Ba", "1a", 0, 0, 0], ["Zr", "1b", 0.5, 0.5, 0.5], ["O", "3c", 0, 0.5, 0.5]], "relaxed_in": "vdW-DF2", "starting_structure": "a measured one from the Crystallography Open Database"}, "values": {"lowest_optical_vibration_at_Γ_in_cm⁻¹": 100, "highest_vibration_at_Γ_without_the_longitudinal_shift_in_cm⁻¹": 466}, "notes_on_the_results": {"notes": ["Optical vibrations at Γ in cm⁻¹, each with the element that has the largest share of its kinetic energy: 100 (×3, 45% O), 186 (×3, 55% Zr), 201 (×3, 100% O), 466 (×3, 99% O). In a polar crystal these are the transverse frequencies.", "Each element's frequency in cm⁻¹, if one of its atoms moved in every primitive cell, all in step, with the other atoms held, as a root mean square over sites and directions: Ba 83, Zr 146 and O 302. The root mean square of all the frequencies at Γ, with the three acoustic ones as zero, is 246 cm⁻¹."]}, "run_times": {"this_calculation": ["VASP, vdW-DF2 forces in one displaced cell for Γ phonons, 8 runs (5 atoms, 108 k-points): 25 to 48 s each on 16 vCPUs, summing to 4.3 min."]}}